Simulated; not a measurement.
{"formula": "BaTeO3", "space_group": "P2_1/m", "property": "point defect", "of": {"defect": "Te on Ba's site"}, "method": {"name": "r²SCAN supercell at one k-point, searched from several starting structures in PBEsol, corrected for its size, and set against HSE06's band edges", "program": "VASP 6.6.1, with our DFT code for the band edges and the permittivity, and pydefect 0.10.1 for the correction", "known_error": "This sort of defect wasn't checked systematically, but donors' levels deeper than 0.1 eV were 0.4 eV from measured ones on average, and anion vacancies' 0.6 eV; formation energies were 0.5 eV off for Schottky and Frenkel pairs, nearly all in halides, and a like calculation of neutral oxygen vacancies was 0.8 eV off."}, "notes": ["Charges from +4 to +2 were calculated, in a supercell of 60 atoms whose images lie 11.2 Å apart. There, at one mean-value k-point, away from Γ, VASP relaxed eight defect structures with PBEsol, and then, with r²SCAN, the best at each charge that the defect held. A relaxation stops, often at its first step in the second functional, once it is predicted to gain under 4 meV more in the first or 8 meV in the second, and that gain is counted. One that runs out of steps may have up to 50 meV left. The size correction (after Kumagai and Oba) uses a static permittivity of 8.9 to 19.6 by axis.", "The remaining notes are on the crystal's structure and ground state.", "The gap in r²SCAN is typically 20 to 30% too narrow, by our tests."], "caution": "Some of these results are doubtful; see the notes after them.", "values": {"stable_charges": null, "transition_levels": null}, "structure": {"cell": {"a": 4.638, "b": 5.937, "c": 7.102, "beta": 106.33}, "sites": [["Ba", "2e", 0.1608, 0.25, 0.3107], ["Te", "2e", 0.4292, 0.25, 0.8505], ["O", "2e", 0.8453, 0.25, 0.8872], ["O", "4f", 0.3223, 0.0123, 0.672]], "relaxed_in": "r²SCAN", "starting_structure": "a measured one from the Crystallography Open Database"}, "ground_state": {"method": "r²SCAN", "program": "our DFT code", "energy_above_hull_meV_per_atom": 0, "magnetic_order": "none"}, "notes_on_the_results": {"notes": ["The band edges are HSE06's, by our DFT code, 3.9 eV apart. Aligned by the mean electrostatic potential, HSE06's valence-band top lies 0.53 eV below r²SCAN's, and its conduction-band bottom 0.23 eV above r²SCAN's, whose gap is 3.13 eV with the supercell's settings. These values leave out spin–orbit coupling, which hardly changes the ground state's gap. Unless it is said below, a deep level stays put while those edges move, so its depth changes by that edge's shift.", "The defect's levels aren't settled, since at a charge of +4 the whole cell rearranged. Started from the same rearrangement, the perfect supercell gains nothing that matters in PBEsol, so the rearrangement is the defect's own, and reaches too far for this cell.", "The study goes on without counting those runs of the defect, so none of the numbers below is settled. That leaves no calculated state at a charge of +4, though one there may be stable. It may lie far lower, so any formation energy below may be far too high, and any charge beyond those that were calculated is a guess. As the Fermi level rises through the gap, the defect's charge goes from +3 to +2, then +1, then 0. (+3/+2) lies 0.04 eV above the valence-band top and 3.86 eV below the conduction-band bottom. (+2/+1) lies 2.20 eV above the valence-band top and 1.70 eV below the conduction-band bottom: its electron traps itself on a single Te (one with 3 O neighbours). That comes from the closed shell's own orbital, counted from the band edge, which avoids the self-interaction that spreads such a carrier. This level moves with that edge, so HSE06's shift is no part of its depth. In our tests an electron that spreads this far over its neighbours came out up to 1 eV deeper than in HSE06, where that charge often wasn't stable. (+1/0) isn't settled: at a charge of 0, a further electron may well be held like the one before it, but this method can't show by how much. It isn't known whether the defect can turn negative.", "At a charge of +3, with one unpaired electron and 68% of the atoms' spin on two O and one Te, it has 5 O at 1.89 to 2.75 Å, where Ba had 9 O at 2.76 to 3.28 Å (of which 4 O are now 3.15 to 3.97 Å away), and lies 0.6 Å off the site, and 4 O atoms have moved 0.7 to 0.9 Å towards the defect's site. At a charge of +2, it has 5 O at 1.86 to 2.98 Å, where Ba had 9 O at 2.76 to 3.28 Å (of which 4 O are now 3.21 to 3.84 Å away), and lies 0.7 Å off the site, and 4 O atoms have moved 0.6 to 0.8 Å towards the defect's site. At a charge of +1 the defect has the trapped electron. 40% of its orbital is on one Te, with 32% in all on three O and 6% on another Te nearby. The first Te's 3 bonds to O, of 1.85 to 1.98 Å, lengthen by between 0.02 and 0.46 Å. The Te moves 0.36 Å relative to those neighbours. Another bond of 2.49 Å, between one O and one Te, shortens by 0.36 Å.", "Formation energy, not settled: 2.12 eV with the Fermi level in mid-gap (−1.81 eV at the valence-band top and 4.13 eV or less at the conduction-band bottom), under the conditions of growth that favour the defect most, with chemical potentials, counted from the elements at 0 K, of 0.00 eV for Te and −5.02 eV for Ba, in equilibrium with elemental Te and solid Ba₃Te₄O₁₁ from the Materials Project. Under the conditions that favour it least, it costs 1.02 eV more. Where the energy is below zero, the defect would form until it had moved the Fermi level.", "At a charge of +1 the defect can capture a hole from the valence-band top, which frees 2.20 eV. Its luminescence isn't settled, since its levels aren't, so these numbers are only for information. The atoms then move, by 7.6 amu^½ Å in mass-weighted distance, and give 1.33 eV to phonons, so the emission peaks at 0.87 eV. Of that relaxation, 0.33 eV is the correction for the cell's size, mostly for the ions' polarisation beyond it. The motion and its forces are only those within the cell. By the forces that set off that motion, the phonons' mean energy is 40 meV, and so the Huang–Rhys factor is 33. That makes the band 0.54 eV wide at half its height in the cold, and 0.67 eV at 300 K. The two states' parabolas cross 0.14 eV up, which is the classical barrier to capture without light. Any error in HSE06's gap passes into these energies.", "At a charge of +4 at least one starting structure didn't settle, or rearranged the whole cell, and is left out. That near the valence-band top, and at so high a charge, (+3/+2) may not lie in the gap at all, given the error of the correction for the cell's size.", "These further numbers aren't settled. A state at a charge of +4 isn't counted, since the whole cell rearranged. If it is counted, then by r²SCAN's own states, at +4, +3 and +2, without the trapped one, (+4/+2) lies 0.42 eV above the valence-band top.", "Places off the site weren't searched at a charge of +4, and so small an ion may lie lower at one. Only the nearest neighbours are listed, so longer bonds may be left out."]}, "run_times": {"this_property": ["Our DFT code, r²SCAN single point (10 atoms, 48 k-points): 10 s on 4 vCPUs (Intel Xeon 6975P-C).", "Our DFT code, HSE06 single point with band energies (10 atoms, 36 k-points, bands at 4 k-points): 57 s on 16 vCPUs (AMD EPYC).", "Our DFT code, r²SCAN single point with band energies (10 atoms, 108 k-points, bands at 4 k-points): 12 s on 4 vCPUs (AMD EPYC).", "Our DFT code, r²SCAN DFPT Γ-point phonons, permittivity and Born charges with their ground state (10 atoms, 48 k-points, further k-points of its own for the field's response): 4.5 min on 4 vCPUs (AMD EPYC 7R43).", "Our DFT code, r²SCAN DFPT Γ-point phonons with their ground state (10 atoms, 200 k-points): 18 s on 16 vCPUs (AMD EPYC 9R45).", "pydefect, finite-size charge corrections, 17 runs: 2 to 3 s each on 4 vCPUs (Intel Xeon), summing to 36 s.", "Its runs, timed or not, include those on the perfect crystal, and any on an element, but not those behind its hull of competing phases."]}}